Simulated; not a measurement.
{"formula": "MnNi12Sn3", "space_group": "P4/mmm", "property": "electric field gradients and quadrupole couplings", "method": {"name": "r²SCAN", "program": "our DFT code", "known_error": "In our tests on 74 crystals, none a known magnet or with a U, 83 quadrupole couplings lay typically 10% from the measured ones, but small ones can be far off, and in four salts with nearly degenerate d orbitals Fe's Mössbauer splittings were mostly 1.6 to 3 times too large."}, "notes": ["The gradients are for atoms at rest. Vzz is the tensor's principal value of largest size. A coupling is the size of eQVzz/h, for the isotope's tabulated quadrupole moment Q (Stone, IAEA, INDC(NDS)-0833, 2021). A site's number counts its element's sites in the structure's order.", "Spin–orbit coupling is left out, which can move the gradients at and beside Sn. In our tests it moved some heavy elements' by next to nothing, and Bi's in Bi₂Se₃ by over half.", "The gradients are those of the magnetic state, whose order, uneven filling of the orbitals or slight distortion can give a site a gradient or an asymmetry that the structure's symmetry forbids. Where it makes a site's atoms differ, the largest is given. An NQR line leaves out the hyperfine field of that order, which would split it.", "The remaining notes are on the crystal's structure and ground state.", "r²SCAN can give a metal moments that are too large, or that the real one lacks, and can choose the wrong order."], "caution": "Some of these results are doubtful; see the notes after them.", "structure": {"cell": {"a": 3.665, "c": 14.566}, "sites": [["Mn", "1a", 0, 0, 0], ["Ni", "1c", 0.5, 0.5, 0], ["Ni", "1d", 0.5, 0.5, 0.5], ["Ni", "2h", 0.5, 0.5, 0.2466], ["Ni", "4i", 0, 0.5, 0.1165], ["Ni", "4i", 0, 0.5, 0.3722], ["Sn", "1b", 0, 0, 0.5], ["Sn", "2g", 0, 0, 0.2439]], "relaxed_in": "r²SCAN", "starting_structure": "a calculated one from the Alexandria database"}, "values": {"sites": {"Mn": {"Vzz_1e21_V_per_m2": 0.47, "asymmetry": 0.0, "Vzz_axis": "along c", "isotope": "55Mn", "quadrupole_coupling_size_MHz": 3.73, "highest_NQR_line_MHz": 1.12}, "Ni1": {"Vzz_1e21_V_per_m2": 1.6, "asymmetry": 0.0, "isotope": "61Ni", "quadrupole_coupling_size_MHz": 6.25, "highest_NQR_line_MHz": 3.13}, "Ni2": {"Vzz_1e21_V_per_m2": -3.84, "asymmetry": 0.0, "isotope": "61Ni", "quadrupole_coupling_size_MHz": 15.1, "highest_NQR_line_MHz": 7.53}, "Ni3": {"Vzz_1e21_V_per_m2": -3.01, "asymmetry": 0.0, "isotope": "61Ni", "quadrupole_coupling_size_MHz": 11.8, "highest_NQR_line_MHz": 5.89}, "Ni4": {"Vzz_1e21_V_per_m2": 0.48, "asymmetry": 0.38, "isotope": "61Ni", "quadrupole_coupling_size_MHz": 1.89, "highest_NQR_line_MHz": 0.969}, "Ni5": {"Vzz_1e21_V_per_m2": -3.8, "asymmetry": 0.03, "isotope": "61Ni", "quadrupole_coupling_size_MHz": 14.9, "highest_NQR_line_MHz": 7.44}, "Sn1": {"Vzz_1e21_V_per_m2": 0.24, "asymmetry": 0.0}, "Sn2": {"Vzz_1e21_V_per_m2": 0.65, "asymmetry": 0.0}}}, "ground_state": {"method": "r²SCAN", "program": "our DFT code", "energy_above_hull_meV_per_atom": 19, "magnetic_order": "ferromagnetic", "kind_of_order_is_decided_in_this_method": false}, "notes_on_the_results": {"notes": ["At Mn, a coarser mesh of k-points changes the gradient by 7%.", "By Löwdin's projections, Mn's d orbitals hold 5.67 electrons, and dxy + dx²−y² − (dxz + dyz)/2 − dz² is 0.00, with z along the axis of Vzz. These counts move charge from anions to cations, so they compare only between sites with like neighbours, and to about 0.03 electron. A positive imbalance makes Vzz more positive, but uneven p orbitals, which aren't counted, often outweigh it.", "The gradient at Ni1, Ni2, Ni3, Ni4 and Ni5 is less sure than the known error says. In our repeats of gradients over 0.3 × 10²¹ V/m² that passed our other checks, our DFT code's and VASP's sizes differed by over a quarter at 17 of 48 sites of Ni and 12 of 44 of Ir, against 4% of all others.", "At Ni1, Ni2, Ni3, Ni4, Ni5, Sn1 and Sn2, a coarser mesh of k-points may change the gradient by up to a quarter, or by 0.04 × 10²¹ V/m² where it is small.", "The remaining notes are on the crystal's structure and ground state.", "The magnetic order is undecided, since the lowest states are too close to rank with confidence."]}, "run_times": {"this_property": ["Our DFT code, r²SCAN single point with electric field gradients, 2 runs (16 atoms, spin-polarised): 94 s (484 k-points) and 2.1 min (864 k-points) on 16 vCPUs (Intel Xeon).", "Our DFT code, r²SCAN single point (16 atoms, 1,296 k-points, spin-polarised): 3.9 min on 16 vCPUs (Intel Xeon).", "Together these used 2.0 vCPU-hours."]}}